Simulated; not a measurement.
{"formula": "Zr2NbSe4", "space_group": "C2/m", "property": "orbital make-up of the electronic states", "method": {"name": "r²SCAN, with Löwdin's projections of the states", "program": "our DFT code", "known_error": "In our tests on 61 crystals, our DFT code and VASP agreed within 0.05 eV on a centre and 1 point on a share nine times in ten, but another choice of orbitals often changes a share by 10 to 60% of itself, and typically moves a centre by 0.1 eV, or by 0.3 for an early metal's d and 0.7 for a metal's p."}, "notes": ["Our DFT code projects the states on free atoms' orbitals, made orthogonal by Löwdin's method, and our own script averages over energy, so counts and shares are approximate.", "A shell's centre is the mean energy of the middle 80% of its filled states, over all its element's atoms, and its marks are the means around their 10% and 90% points. Its count includes its share of the bonds, so a formally empty shell has one too.", "Energies are from the Fermi level, and states are counted down to −17 eV. A shell may have gaps between its marks, so its centre is a mean and needn't be a level. Weight in a distant band can pull a mark far out, and the centre too.", "Densities of states are of both spins, and are converged to about 5%, except beside narrow peaks and in dips. Those at the Fermi level are averaged over about 0.1 eV, so beside a steep edge they take in its tail.", "The rest of the states lies in shells that aren't named, such as most elements' outer s, or in no orbital, as between the atoms. Most metals' empty p shells aren't projected on, so their neighbours' counts and shares take in part of that weight.", "These states are calculated without spin–orbit coupling, which would split Se 4p.", "The remaining notes are on the crystal's structure and ground state.", "r²SCAN can give a metal moments that are too large, or that the real one lacks, and can choose the wrong order."], "structure": {"cell": {"a": 14.474, "b": 3.652, "c": 6.624, "beta": 116.9}, "sites": [["Zr", "4i", 0.2531, 0, 0.2778], ["Nb", "2a", 0, 0, 0], ["Se", "4i", 0.1143, 0, 0.4446], ["Se", "4i", 0.3729, 0, 0.0432]], "relaxed_in": "r²SCAN", "starting_structure": "a calculated one from the Alexandria database"}, "values": {"filled_shells": {"Zr 4d": {"electrons_per_atom": 3.0, "centre_eV": -3.19, "lower_mark_eV": null, "upper_mark_eV": -0.4}, "Nb 4d": {"electrons_per_atom": 4.2, "centre_eV": -2.54, "lower_mark_eV": null, "upper_mark_eV": -0.4}, "Se 4p": {"electrons_per_atom": 4.5, "centre_eV": -4.26, "lower_mark_eV": -5.9, "upper_mark_eV": -2.7}}, "states_at_the_fermi_level_per_eV_per_atom": 0.33, "mean_states_per_eV_per_atom_in_ranges_from_the_fermi_level": {"−1.5 to 0 eV": 0.46, "−0.3 to 0 eV": 0.36, "0 to 0.3 eV": 0.37, "0 to 1.5 eV": 0.6}, "shares_at_the_fermi_level_percent": {"Zr 4d": 61, "Nb 4d": 19, "Se 4p": 15, "the rest": 5}, "states_at_the_fermi_level_per_eV_per_atom_of_its_element": {"Zr 4d": 0.71, "Nb 4d": 0.44, "Se 4p": 0.086}}, "ground_state": {"method": "r²SCAN", "program": "our DFT code", "energy_above_hull_meV_per_atom": 79, "magnetic_order": "antiferromagnetic"}, "notes_on_the_results": {"notes": ["Part of Zr 4d lies far down, among the s bands, which pull its lower mark down to −8.8 eV, so that isn't given as a value.", "Part of Nb 4d lies far down, among the s bands, which pull its lower mark down to −7.4 eV, so that isn't given as a value.", "Within 1.5 eV of the Fermi level the density of states, per eV and atom and averaged over about 0.1 eV, is highest (0.87) at −0.55 eV. It stays above half of that from −0.83 to −0.23 eV. Within 1.5 eV of the Fermi level it is lowest (0.17) at the lower end of that range."]}, "run_times": {"this_property": ["Our DFT code, r²SCAN single point with density of states (14 atoms, 6×6×6 k-mesh, 11×11×11 k-mesh for the density of states, spin-polarised): 4.5 min on 16 vCPUs (Intel Xeon)."]}}